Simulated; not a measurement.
{"material": "amorphous Si₄₀Hf₃₂Ta₂₈ oxide", "family": "amorphous high-κ oxides", "design": {"base": "Hf", "second": "Ta", "second_percent": 28, "third": "Si", "third_percent": 40, "fourth": null, "fourth_percent": 0, "nitrogen": 0}, "nominal_atomic_percent": {"Hf": 10.19, "O": 68.15, "Si": 12.74, "Ta": 8.92}, "method": "One cell of this glass, which learned potentials quenched from the melt and DFT then relaxed. One cell's values scatter about the glass's. Springs kept the hot anions from pairing. So fast a quench leaves more disorder than a real glass has, and the composition may really crystallise or unmix. VASP then calculated the cells in r²SCAN+rVV10 at one k-point, without spin. A cell counts as relaxed if no force is over 0.15 eV/Å. A learned potential proposes how the ions follow a strain or a field, and directions in which it slides are pinned. That can leave one cell's modulus a fifth too high. The moduli are Voigt's averages, an upper bound. Neighbours are counted within 1.32 times the cation's usual distance to its three nearest anions, and their means are over the cations. The mean bond length averages each kind of bond's median. The formation energy is from the elements' crystals and molecules, whose runs had their own cutoff and k-meshes, with no correction. The electrons' responses are plain r²SCAN's. The spectrum is of independent electrons on a finer mesh, with the empty bands raised by HSE06's shift. Tauc's line is fitted where α is 30,000 to 200,000 per cm, and no gap is given where it ends well below the cells' lowest transitions. The index is at 633 nm, from ε∞ in a finite field, with that spectrum's dispersion.", "check_against_measurements": {"summary": "Against measurements on dense films and bulk glasses of oxides and oxynitrides, this method's mean error, and its root-mean-square error in a change, were: density 1% low and 5% (45 cases); Young's modulus 18% low and 21% (29 cases); index 1% high and 3% (34 cases); dielectric constant κ 3% low and 37% (76 cases); Tauc gap 13% low and 23% (31 cases, and 1 with no value). Over amorphous materials of all sorts, they were 1% high and 2% for 50 bond lengths, and 1% high and 13% for 53 coordination numbers. No formation energy or thermal conductivity was compared.", "properties": {"density": {"bar": "met", "least_change_taken_as_resolved": "12%"}, "Young's modulus": {"bar": "missed, with an error in a change of 21% (23% among films), against a bar of 11% and 64% for predicting no change", "least_change_taken_as_resolved": "26%"}, "refractive index": {"bar": "missed, with an error in a change of 4.1% among films, against a bar of 3.5% and 19% for predicting no change", "least_change_taken_as_resolved": "7%"}, "dielectric constant κ": {"bar": "missed, with an error in a change of 37% (45% among films), against a bar of 15% and 90% for predicting no change", "least_change_taken_as_resolved": "57%"}, "Tauc gap": {"bar": "missed, with an error in a change of 23%, against a bar of 9% and 39% for predicting no change", "least_change_taken_as_resolved": "26%"}, "mean bond length": {"bar": "missed, with an error in a change of 2.7% among films, against a bar of 2% and 22% for predicting no change", "least_change_taken_as_resolved": "4%"}, "mean coordination number": {"bar": "missed, with an error in a change of 13% (15% among films), against a bar of 10% and 69% for predicting no change", "least_change_taken_as_resolved": "17%"}}}, "atoms_in_the_cell": {"Hf": 10, "O": 66, "Si": 13, "Ta": 8}, "density_g_per_cm3": 5.91, "youngs_modulus_gpa": 93.05, "mean_coordination": 5.0, "mean_bond_length_angstrom": 1.889, "formation_energy_ev_per_atom": -3.199, "static_dielectric_constant": 11.074, "refractive_index": 1.844, "tauc_gap_ev": 5.245, "bulk_modulus_gpa": 71.729, "shear_modulus_gpa": 36.24, "electronic_dielectric_constant": 3.308, "hse06_gap_between_levels_at_gamma_ev": 5.069, "failures": [], "structure_from_the_learned_potential": {"cubic_cell_side_angstrom": 10.952, "positions_angstrom": {"Hf": [[4.333, 8.383, 0.101], [1.96, 4.347, 5.491], [5.037, 7.332, 4.444], [7.654, 2.638, 5.769], [8.957, 5.086, 1.147], [2.173, 10.39, 8.953], [1.266, 5.317, 8.754], [5.288, 4.044, 4.05], [4.151, 8.323, 7.417], [0.048, 1.6, 6.263]], "O": [[6.856, 2.647, 3.877], [8.61, 4.584, 3.015], [3.003, 10.928, 4.56], [4.724, 10.429, 0.331], [4.715, 6.416, 0.23], [7.61, 2.959, 8.94], [5.269, 4.747, 2.209], [9.761, 1.562, 9.586], [2.573, 8.766, 0.965], [6.961, 0.124, 3.905], [3.913, 5.361, 4.965], [0.549, 10.773, 5.666], [5.637, 4.63, 8.683], [3.437, 3.85, 6.936], [8.564, 1.407, 2.285], [8.952, 9.333, 4.334], [3.45, 1.401, 6.707], [5.344, 2.45, 10.216], [3.413, 6.347, 7.898], [6.376, 1.389, 6.709], [6.288, 8.468, 10.382], [9.389, 6.737, 5.936], [7.671, 10.159, 6.329], [4.117, 7.943, 2.765], [1.279, 6.602, 10.228], [10.74, 4.158, 9.363], [0.935, 4.919, 3.941], [7.16, 6.538, 1.338], [6.753, 4.514, 0.049], [7.517, 0.291, 8.718], [9.666, 1.694, 4.63], [10.865, 5.244, 1.458], [2.116, 6.462, 2.24], [4.036, 2.535, 4.286], [5.847, 1.46, 1.789], [9.22, 3.334, 0.364], [8.326, 9.119, 1.716], [2.561, 3.868, 9.329], [6.617, 5.944, 4.275], [9.164, 6.615, 10.711], [9.088, 1.827, 7.135], [10.516, 10.676, 2.802], [6.053, 4.014, 6.008], [9.089, 8.916, 9.889], [3.23, 1.104, 9.594], [0.806, 2.328, 0.011], [10.806, 8.273, 1.116], [3.515, 8.8, 9.325], [2.83, 1.489, 1.411], [10.733, 7.074, 8.27], [0.943, 5.7, 6.628], [0.282, 2.13, 2.513], [5.5, 6.934, 6.578], [1.152, 1.006, 8.056], [1.651, 2.283, 4.987], [1.487, 8.726, 3.447], [0.629, 8.159, 5.918], [2.099, 3.885, 1.839], [5.413, 9.868, 7.591], [6.377, 8.687, 4.532], [3.515, 8.254, 5.446], [0.674, 9.505, 9.719], [1.047, 3.255, 7.128], [8.732, 4.289, 5.615], [9.533, 7.019, 3.283], [2.508, 9.617, 7.165]], "Si": [[7.502, 9.799, 4.771], [6.641, 10.877, 7.359], [2.508, 8.006, 2.368], [7.058, 1.347, 2.867], [5.862, 5.594, 0.974], [6.35, 3.598, 9.711], [3.123, 1.48, 5.107], [10.0, 1.234, 3.07], [1.484, 2.436, 1.472], [8.467, 1.596, 8.655], [1.213, 5.156, 2.359], [10.794, 6.974, 6.648], [10.381, 2.894, 10.308]], "Ta": [[8.515, 5.781, 4.456], [9.916, 8.833, 2.736], [4.799, 5.207, 7.115], [2.586, 2.401, 8.163], [4.45, 1.235, 0.457], [7.932, 8.132, 0.14], [10.815, 7.885, 10.197], [1.843, 9.472, 5.252]]}}, "structure_relaxed_by_dft": {"cubic_cell_side_angstrom": 10.935, "positions_angstrom": {"Hf": [[4.321, 8.37, 0.128], [1.96, 4.324, 5.465], [5.022, 7.325, 4.415], [7.646, 2.615, 5.774], [8.945, 5.105, 1.158], [2.169, 10.363, 8.958], [1.344, 5.33, 8.744], [5.287, 4.035, 4.042], [4.119, 8.304, 7.41], [0.042, 1.59, 6.271]], "O": [[6.842, 2.643, 3.882], [8.593, 4.532, 3.013], [3.013, 10.896, 4.546], [4.717, 10.4, 0.352], [4.703, 6.401, 0.223], [7.602, 2.96, 8.908], [5.272, 4.731, 2.198], [9.755, 1.575, 9.578], [2.53, 8.782, 0.939], [7.009, 0.134, 3.917], [3.913, 5.356, 4.961], [0.552, 10.756, 5.659], [5.626, 4.63, 8.666], [3.421, 3.847, 6.922], [8.556, 1.44, 2.259], [8.959, 9.267, 4.359], [3.442, 1.397, 6.696], [5.345, 2.458, 10.207], [3.382, 6.336, 7.887], [6.352, 1.37, 6.697], [6.274, 8.462, 10.392], [9.38, 6.706, 5.912], [7.641, 10.103, 6.341], [4.105, 7.964, 2.724], [1.297, 6.607, 10.22], [10.769, 4.169, 9.326], [0.912, 4.922, 3.939], [7.147, 6.545, 1.363], [6.765, 4.53, 0.038], [7.491, 0.285, 8.724], [9.64, 1.705, 4.629], [10.858, 5.248, 1.441], [2.116, 6.471, 2.252], [4.021, 2.539, 4.276], [5.844, 1.453, 1.796], [9.216, 3.366, 0.351], [8.327, 9.141, 1.743], [2.595, 3.86, 9.321], [6.585, 5.908, 4.268], [9.139, 6.617, 10.681], [9.068, 1.788, 7.13], [10.48, 10.673, 2.822], [6.039, 3.998, 6.01], [9.059, 8.926, 9.876], [3.237, 1.085, 9.589], [0.819, 2.348, 0.013], [10.763, 8.252, 1.106], [3.51, 8.782, 9.321], [2.835, 1.49, 1.421], [10.719, 7.085, 8.248], [0.944, 5.668, 6.622], [0.289, 2.14, 2.514], [5.474, 6.933, 6.557], [1.148, 0.995, 8.054], [1.639, 2.263, 4.971], [1.456, 8.731, 3.424], [0.634, 8.119, 5.884], [2.112, 3.891, 1.853], [5.377, 9.847, 7.592], [6.37, 8.673, 4.482], [3.509, 8.243, 5.419], [0.662, 9.49, 9.713], [1.052, 3.233, 7.107], [8.713, 4.267, 5.62], [9.492, 6.976, 3.233], [2.488, 9.599, 7.16]], "Si": [[7.508, 9.765, 4.773], [6.616, 10.846, 7.363], [2.484, 8.023, 2.344], [7.06, 1.353, 2.864], [5.859, 5.591, 0.969], [6.35, 3.602, 9.692], [3.113, 1.47, 5.09], [9.98, 1.258, 3.066], [1.493, 2.444, 1.475], [8.453, 1.582, 8.657], [1.213, 5.162, 2.356], [10.785, 6.94, 6.629], [10.381, 2.921, 10.281]], "Ta": [[8.491, 5.747, 4.441], [9.936, 8.817, 2.752], [4.797, 5.192, 7.085], [2.583, 2.386, 8.149], [4.447, 1.233, 0.456], [7.922, 8.147, 0.173], [10.779, 7.861, 10.156], [1.844, 9.453, 5.249]]}}, "run_times": ["melt and quench on the learned potential PET-MAD-S 1.6 (with VASP's single points, to correct its pressure), 6 runs (97 to 101 atoms): 7,497 to 9,800 s each on 4 vCPUs (AMD EPYC).", "r²SCAN+rVV10 relaxation in VASP, 6 runs (97 to 101 atoms): 288 to 927 s each on 16 vCPUs (AMD EPYC, Intel Xeon).", "r²SCAN response to a field in VASP, 4 runs (97 to 101 atoms): 1,549 to 2,278 s each on 16 vCPUs (AMD EPYC, Intel Xeon).", "r²SCAN+rVV10 force constants in VASP, 4 runs (97 to 101 atoms): 482 to 848 s each on 16 vCPUs (AMD EPYC, Intel Xeon).", "r²SCAN+rVV10 elastic constants in VASP, 6 runs (97 to 101 atoms): 674 to 1,284 s each on 16 vCPUs (AMD EPYC, Intel Xeon).", "HSE06 levels in VASP, 4 runs (97 to 101 atoms): 158 to 274 s each on 16 vCPUs (AMD EPYC, Intel Xeon).", "r²SCAN optical spectrum in VASP, 4 runs (97 to 101 atoms): 344 to 970 s each on 16 vCPUs (AMD EPYC, Intel Xeon).", "r²SCAN response to a field in VASP (again, by damped steps, as the Born charges had missed their sum rule), 2 runs (97 to 101 atoms): 1,458 to 1,777 s each on 16 vCPUs (AMD EPYC)."]}